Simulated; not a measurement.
{"formula": "Sn2Sb2Se5", "space_group": "P-3m1", "property": "one free layer's structure and bands, and the energy to peel it off the crystal", "method": {"name": "r²SCAN+rVV10, with HSE06 for the gap that is marked so", "program": "dft", "known_error": "In our tests its exfoliation energies lay within the wide scatter of measurements for three crystals and 35% under the one measurement for a fourth, the gaps of 11 monolayers were on average a fifth narrower than tunnelling spectra give on a substrate (which itself narrows them), and the ionisation energies of three dichalcogenides were within 0.15 eV of the usual values on a substrate, so that with the narrow gaps their affinities came out 0.4 to 0.6 eV too large, while wide-gap BN's ionisation energy was 1.5 eV too small. Those tests were all without HSE06."}, "notes": ["Here k is in the reciprocal vectors of the layer's cell.", "The layer's other figures leave out spin–orbit coupling.", "The shortest contact between the crystal's layers is Se–Se.", "The layer was relaxed with about 14 Å of vacuum between its images, keeping its symmetry, and wasn't tested for distortions or unstable vibrations. Its cell is converged to about 0.3% by its stress, with any steps made between relaxations in fixed cells.", "The space group and the ground state are the bulk crystal's, as are the sizes of the errors in the later notes, though their warnings about the method hold for the layer too.", "The remaining notes are on the crystal's structure and ground state.", "The ground state's two gaps alone don't show whether spin–orbit coupling has inverted the bands."], "caution": "Some of these results are doubtful; see the notes after them.", "values": {"exfoliation_energy_meV_per_Å2": 19.4, "exfoliation_energy_meV_per_atom": 32, "layer_band_gap_eV": 0.4, "layer_gap_is_direct": false, "layer_least_direct_gap_eV": 0.63, "layer_valence_top_at": "a point near k = (0.05, 0.04)", "layer_conduction_bottom_at": "Γ", "layer_band_gap_hse06_eV": 0.51, "layer_band_gap_with_spin_orbit_eV": 0.34, "layer_ionisation_energy_eV": 5.21, "layer_electron_affinity_eV": 4.81, "layer_magnetic_order": "none", "layer_thickness_between_outermost_nuclei_Å": 13.85, "layer_strain_when_freed_percent": -0.2, "layer_spacing_in_the_crystal_Å": 16.6, "shortest_contact_between_layers_Å": 3.65}, "structure": {"free_layer": {"layer_group_in_its_standard_setting": "p-3m1", "cell": {"a": 4.103, "b": 4.103, "gamma": 120.0}, "columns": ["element", "x", "y", "height_Å"], "atoms": [["Sn", 0.3333, 0.6667, -1.808], ["Sn", 0.6667, 0.3333, 1.808], ["Sb", 0.0, 0.0, -5.449], ["Sb", 0.0, 0.0, 5.449], ["Se", 0.3333, 0.6667, -6.927], ["Se", 0.6667, 0.3333, -3.566], ["Se", 0.0, 0.0, 0.0], ["Se", 0.3333, 0.6667, 3.566], ["Se", 0.6667, 0.3333, 6.927]], "relaxed_in": "r²SCAN+rVV10"}, "bulk_crystal": {"cell": {"a": 4.113, "c": 16.597}, "sites": [["Sn", "2d", "1/3", "2/3", 0.1087], ["Sb", "2c", 0, 0, 0.3274], ["Se", "1a", 0, 0, 0], ["Se", "2d", "1/3", "2/3", 0.4166], ["Se", "2d", "1/3", "2/3", 0.7857]], "relaxed_in": "r²SCAN+rVV10", "starting_structure": "a calculated one, made by putting other elements into a structure from the Materials Project or the Crystallography Open Database and relaxing it with the learned potential PET-OMat"}}, "ground_state": {"method": "r²SCAN+rVV10", "program": "dft", "energy_above_hull_meV_per_atom": 30, "magnetic_order": "none"}, "notes_on_the_results": {"notes": ["Where the edges lie is less sure than the gap, since other valleys may come close.", "In HSE06, by the DFT code, at the same positions and without spin–orbit coupling, the layer's gap is 0.51 eV, indirect by 0.20 eV. The crystal's gap in HSE06 is 0.38 eV.", "In the DFT code's r²SCAN+rVV10, the layer's gap is 0.34 eV with spin–orbit coupling and 0.40 eV without.", "The remaining notes are on the crystal's structure and ground state.", "In r²SCAN+rVV10, a gap as narrow as this crystal's is often half the real one, or less."]}, "run_times": {"this_property": ["r²SCAN+rVV10 single point, 7 runs (9 atoms): from 7 s (36 k-points, cell with vacuum) to 19 s (192 k-points) on 4 vCPUs (AMD EPYC), summing to 89 s.", "r²SCAN+rVV10 single point (9 atoms, 192 k-points): 11 s on 16 vCPUs (AMD EPYC).", "r²SCAN+rVV10 relaxation in a fixed cell, 3 runs (9 atoms, 64 k-points, cell with vacuum): from 7 s to 11 s (both of those: 5 steps) on 16 vCPUs (AMD EPYC), summing to 27 s.", "r²SCAN+rVV10 single point with band energies, 6 runs (9 atoms, 64 k-points, cell with vacuum): from 8 s (bands at 34 k-points) to 12 s (bands at 42 k-points) on 16 vCPUs (AMD EPYC), summing to 57 s.", "HSE06 single point with band energies, 4 runs (9 atoms): from 23 s (98 k-points, bands at 4 k-points) to 55 s (49 k-points, bands at 8 k-points, cell with vacuum) on 16 vCPUs, summing to 2.7 min.", "r²SCAN+rVV10+SOC single point with band energies (9 atoms, 36 k-points, bands at 10 k-points, cell with vacuum): 11 s on 16 vCPUs (AMD EPYC).", "Together these used 78 vCPU-minutes."]}}